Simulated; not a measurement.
{"formula": "Dy3CuGeS7", "space_group": "P6_3", "property": "surface energy and band edges", "of": {"face": "(1 0 -1 1)", "terminations": ["S, with half a plane of S at 0.27 Å, Cu at 0.86 Å, Dy (out of DyS) at 1.19 Å and Dy at 1.61 Å beneath it as cut", "S (out of DyS), with half a plane of S at 0.80 Å and Dy at 1.29 Å beneath it as cut"]}, "method": {"name": "r²SCAN on a slab", "program": "our DFT code"}, "notes": ["The cut isn't flat, but goes round some atoms.", "The cut breaks 16.8 Dy–S (2.73 to 3.30 Å) bonds per nm², besides 1.0 Cu–Cu (2.92 Å) and 1.0 Dy–Cu (3.10 Å) contacts, for the two new faces together.", "The slab's two sides differ, so its energy and stress are their means, and any pair of numbers is in the order of the terminations.", "The slab is bare and stoichiometric. A learned potential (PET-OMat) chose its cut.", "The remaining notes are on the crystal's structure and ground state.", "Dy is calculated as trivalent, with its 4f electrons held in the core, so their moment and levels are left out. Its PAW file is pslibrary's, regenerated with an added f projector that was set by agreement with VASP.", "r²SCAN puts Cu's and Ag's filled d levels too high, so such a compound's gap is typically 0.6 to 1.1 eV too narrow, and can close."], "caution": "Some of these results are doubtful; see the notes after them.", "structure": {"cell": {"a": 9.822, "c": 5.837}, "sites": [["Dy", "6c", 0.1357, 0.3582, 0], ["Cu", "2a", 0, 0, 0.0665], ["Ge", "2b", "1/3", "2/3", 0.4181], ["S", "2b", "1/3", "2/3", 0.7933], ["S", "6c", 0.1013, 0.2586, 0.5451], ["S", "6c", 0.0982, 0.577, 0.2587]], "relaxed_in": "r²SCAN", "starting_structure": "a calculated one from the Materials Project", "slab": {"atoms": 120, "thickness_A": 24.1, "surface_cell": {"a": 9.82, "b": 11.42, "gamma": 64.5}}}, "values": {"mean_surface_energy_J_per_m2": null, "ionisation_energy_eV": null, "electron_affinity_eV": null}, "ground_state": {"method": "r²SCAN", "program": "our DFT code", "energy_above_hull_meV_per_atom": 0, "magnetic_order_without_4f_moments": "none"}, "notes_on_the_results": {"notes": ["As cut, the slab has an electric field inside, from a polar cut or from charge that passes between its sides, and it wasn't relaxed. Another termination of this face needn't have one. Such a field tilts a slab's levels, and makes its energy depend on its thickness. So its figures are unreliable, and none is given as a value."], "on_the_method": {"known_error": "None applies, since it gives no value."}}, "run_times": {"this_property": ["The learned potential PET-OMat, first guess at the structure, which DFT may not use (24 atoms): 9 s on 4 vCPUs (AMD EPYC).", "The learned potential PET-OMat, screening and relaxations of candidate slabs, 4 runs (at most 128 atoms): from 56 s (1 face) to 7.3 min (14 faces) on 16 vCPUs, summing to 12 min.", "Our DFT code, r²SCAN relaxation in a fixed cell, 9 runs (cell with vacuum): from 27 s (48 atoms, 6 k-points, 5 steps) to 10 min (144 atoms, 6 k-points, 8 steps) on 16 vCPUs (AMD EPYC), summing to 19 min.", "Our DFT code, r²SCAN single point, 29 runs: from 15 s (48 atoms, 6 k-points, cell with vacuum) to 19 min (120 atoms, 30 k-points, cell with vacuum) on 16 vCPUs (AMD EPYC), summing to 97 min.", "Our DFT code, r²SCAN single point, 5 runs (24 atoms): from 23 s (36 k-points) to 41 s (28 k-points) on 4 vCPUs (AMD EPYC), summing to 2.6 min.", "Our DFT code, r²SCAN single point with band energies, 3 runs (cell with vacuum): from 99 s (72 atoms, 12 k-points, bands at 18 k-points) to 7.8 min (144 atoms, 6 k-points, bands at 14 k-points) on 16 vCPUs (AMD EPYC), summing to 11 min.", "Our DFT code, r²SCAN single point with band energies (24 atoms, 36 k-points, bands at 1 k-point): 24 s on 4 vCPUs (AMD EPYC).", "Our DFT code, HSE06 single point with band energies (24 atoms, 36 k-points, bands at 3 k-points): 6.3 min on 16 vCPUs (AMD EPYC).", "Our DFT code, HSE06 single point, 3 runs (48 atoms, cell with vacuum): from 18 min (6 k-points) to 36 min (9 k-points) on 16 vCPUs (AMD EPYC), summing to 76 min.", "Our DFT code, HSE06 single point (96 atoms, 2 k-points, cell with vacuum): 63 min on 32 vCPUs (Intel Xeon).", "Together these used 92 vCPU-hours.", "These runs were for 8 cuts of its faces together."]}}